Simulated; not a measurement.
{"formula": "CsCu2F5", "space_group": "P2_1/c", "property": "Bader charges", "method": {"name": "r²SCAN+U (U = 3 eV on Cu), with Bader's analysis of the density", "program": "our DFT code", "known_error": "In our tests on over 100 crystals, our DFT code's and VASP's mean charges of an element differed by 0.01 e in the median, and by about 0.3 e at most, in perchlorates, where our DFT code's match a calculation with all the electrons."}, "notes": ["Sites are numbered by element in the order of the structure's list, and are given only where an element's atoms differ by 0.05 e or more.", "A Bader charge is not an oxidation state: in a salt it's usually smaller, and in an alloy it also counts how the atoms share the space.", "Our own script averages the atoms' charges, and gives any maximum of the density on a bond between two like atoms of a non-metal or metalloid to those atoms.", "The remaining notes are on the crystal's structure and ground state.", "In our tests on five chlorides and bromides, the gap in r²SCAN with a U was up to 1.5 eV too narrow. We have tested no fluoride, whose gap may be several eV too narrow.", "r²SCAN+U can choose the wrong magnetic order, or give one to a crystal that really has none."], "values": {"mean_charges_e": {"Cs": 0.93, "Cu": 1.42, "F": -0.76}, "charges_of_unlike_sites_e": {"Cu1": 1.46, "Cu2": 1.41, "Cu3": 1.41}, "mean_basin_volumes_Å3": {"Cs": 33.5, "Cu": 9.8, "F": 14.0}}, "structure": {"cell": {"a": 7.129, "b": 7.395, "c": 11.025, "beta": 122.15}, "sites": [["Cs", "4e", 0.1233, 0.0275, 0.3808], ["Cu", "2a", 0, 0, 0], ["Cu", "2b", 0.5, 0, 0], ["Cu", "4e", 0.4968, 0.2323, 0.7631], ["F", "4e", 0.1892, 0.0278, 0.9281], ["F", "4e", 0.1934, 0.221, 0.1533], ["F", "4e", 0.1988, 0.6761, 0.6469], ["F", "4e", 0.4261, 0.5236, 0.2566], ["F", "4e", 0.4793, 0.7481, 0.5286]], "relaxed_in": "r²SCAN+U (U = 3 eV on Cu)", "starting_structure": "a measured one from the Crystallography Open Database"}, "ground_state": {"method": "r²SCAN+U", "program": "our DFT code", "energy_above_hull_meV_per_atom": 0, "magnetic_order": "antiferromagnetic"}, "run_times": {"this_property": ["Our DFT code, r²SCAN+U single point with Bader charges (32 atoms, 90 k-points, spin-polarised): 2.4 min on 16 vCPUs (AMD EPYC)."]}}